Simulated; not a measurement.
{"fragment": "CH3N(CH3)CH2CHN(CH3)CH3", "formula": "C6H15N2", "face": "NiSi₂(111)", "about": "Part of a network of reactions for the thermal atomic layer deposition of NiSi2 on itself. The slab was cut from the crystal at rev-vdW-DF2's lattice (a = 5.437 Å), and is 10.9 Å thick, with its lowest 50% of atoms held and Si outermost. In rev-vdW-DF2 it had the lowest surface energy of 18 endings of 9 low-index faces that aren't polar, each in its smallest cell, at chemical potentials midway between those of the film's equilibria with its two neighbouring solids. In rev-vdW-DF2's tests of this slab with Cl, CO and an adatom, a finer k-mesh than the energies' moved an energy of adsorption by up to 0.02 eV (2.5%), a wider cell (where the site was the same) by 0.009 eV (1.1%), and more held layers by 0.01 eV (1.2%), where the percentages are of those energies' mean size.", "method": "Plane-wave PAW DFT. rev-vdW-DF2 made the structures and vibrations, from starts that learned potentials proposed, and r²SCAN+rVV10, optB88-vdW and RPBE are single points on those structures. optB88-vdW is close kin to rev-vdW-DF2, so their agreement shows little, and RPBE has no dispersion, so it binds large fragments too weakly. A star marks what is adsorbed. Each fragment is alone in its cell on a clean face, where a film that grows is crowded and rough. Energies are electronic, with no zero-point energy unless they say so. The slab is Ni36Si72, with its lowest 54 atoms held, in a cell of 1.15 nm² by 27.5 Å, with a dipole correction. Its k-mesh is 2×2 shifted for structures and 3×3 shifted for energies, which are extrapolated from a Gaussian smearing of 0.2 eV. Each energy had a search for lower electronic states. rev-vdW-DF2's also tested for a magnet, and the other methods have spin only where it found one. Free molecules and solids were relaxed in rev-vdW-DF2 too, in cells and meshes of their own, and each method has one cutoff for them and the slab. Atoms count as bonded within 1.22 times the sum of their covalent radii plus 0.1 Å, and hollows of different stacking aren't told apart. Wavenumbers are with the slab held still, so by the reduced mass the stretch of a bond to one of its atoms is too low, by up to about half where that atom is much the lighter.", "search": "The learned potential PET-MAD relaxed 112 starts, which were made by docking it at random sites. It then tried 96 changes to the lowest. Another learned potential relaxed 144 more starts. DFT relaxed 2 of the proposed structures.", "known_errors": ["Against 9 binding energies of H, O and small molecules on Ru, Rh and Ir, derived from measurements, the mean absolute error was 0.33 eV (29% of the mean size) in rev-vdW-DF2, 0.49 (43%) in r²SCAN+rVV10, 0.33 (29%) in optB88-vdW and 0.29 (25%) in RPBE. In rev-vdW-DF2, all of them were too strong. RPBE's error is mostly that of NH₃ and two alkanes, which it binds too weakly or not at all. In rev-vdW-DF2, 7 differences between them of over 0.2 eV (0.61 on average) were 25% off, and 100% had the right sign. So rev-vdW-DF2 missed our pass mark (0.2 eV and 25%, with differences under 50% off and 85% right in sign). Trends between faces are barely tested. No measured case had a halogen, a precursor or a large ligand, or was on Mo or a compound.", "A random 75 early fragments were searched again, about three times as hard and from another seed. In rev-vdW-DF2 that found a state over 0.1 eV lower (3% of a mean formation energy) in 6 of them, by at most 0.8 eV. The larger ones among them had had about 50 to 65 starts on PET-MAD, where later ones have 112."], "formation_energy_eV": {"reaction": "6 CH4(g) + 2 NH3(g) → CH3N(CH3)CH2CHN(CH3)CH3* + 7.5 H2(g)", "rev-vdW-DF2": 4.74, "r²SCAN+rVV10": 5.3, "optB88-vdW": 4.61, "RPBE": 7.64, "range": "3.03 eV, 54% of their mean size (0.69 eV without RPBE)", "signs": "agree"}, "in_rev-vdW-DF2": {"bonded": "C to 1 Si; N to 1 Si", "bonds_to_the_slab_Å": {"C10–Si(s)": [2.02], "N15–Si(s)": [2.07]}, "own_bonds_Å": {"C1–N5": 1.46, "N5–C6": 1.46, "N5–C10": 1.46, "C10–C12": 1.55, "C12–N15": 1.51, "N15–C16": 1.49, "N15–C20": 1.49}, "bader_charge_e": -0.53, "bader_charges_e": {"C1": 0.33, "N5": -0.96, "C6": 0.33, "C10": -0.19, "C12": 0.25, "N15": -1.1, "C16": 0.27, "C20": 0.27}, "work_function_eV": {"clean": 4.74, "with_it": 3.54}, "largest_move_of_a_slab_atom_Å": 0.14, "wavenumbers_cm-1": "60 80 95 101 134 161 192 201 227 231 243 262 298 307 313 349 419 451 478 532 554 786 819 920 936 992 995 1021 1037 1071 1076 1083 1124 1125 1159 1186 1209 1259 1282 1306 1348 1383 1391 1405 1414 1417 1421 1428 1429 1432 1439 1443 1454 1458 2823 2864 2885 2924 2926 2932 2951 2958 2966 3002 3004 3006 3012 3029 3040", "poses_and_their_eV_above_it_on_the_structures_mesh": [["C to 1 Si; N to 1 Si", 0.0], ["C to 1 Si; N to 1 Si", 0.11]], "structure_Å": "C1 0.00 0.00 3.23; H2 -0.34 -0.66 2.40; H3 1.10 -0.03 3.27; H4 -0.39 -0.40 4.18; N5 -0.45 1.38 3.08; C6 -1.90 1.47 3.06; H7 -2.23 2.51 2.98; H8 -2.30 1.05 4.00; H9 -2.35 0.90 2.22; C10 0.22 2.11 2.01; H11 1.27 1.80 2.03; C12 0.11 3.62 2.34; H13 -0.77 4.09 1.85; H14 -0.06 3.69 3.43; N15 1.27 4.54 2.04; C16 0.95 5.86 2.66; H17 1.73 6.58 2.38; H18 -0.02 6.21 2.29; H19 0.92 5.75 3.76; C20 2.54 4.05 2.64; H21 2.37 3.83 3.71; H22 2.87 3.14 2.12; H23 3.31 4.82 2.53; Si(s) -0.28 1.69 0.10; Si(s) 1.54 4.88 0.02"}, "run_times": ["a search for a fragment's poses with the learned potential PET-MAD (131 atoms): 1,468 s on 16 vCPUs (Intel Xeon).", "relaxations with a learned potential, and not DFT (131 atoms): 30 s on one shared H100.", "rev-vdW-DF2 relaxation of a slab, 3 runs (108 to 131 atoms): 33 to 777 s each on 16 vCPUs (AMD EPYC, Intel Xeon).", "rev-vdW-DF2 single point on a slab, with a search for lower electronic states, 3 runs (108 to 131 atoms): 26 to 2,230 s each on 16 vCPUs (AMD EPYC, Intel Xeon).", "r²SCAN+rVV10 single point on a slab, with a search for lower electronic states, 2 runs (108 to 131 atoms): 128 to 163 s each on 16 vCPUs (AMD EPYC).", "optB88-vdW single point on a slab, with a search for lower electronic states, 2 runs (108 to 131 atoms): 47 to 89 s each on 16 vCPUs (AMD EPYC, Intel Xeon).", "RPBE single point on a slab, with a search for lower electronic states, 2 runs (108 to 131 atoms): 45 to 270 s each on 16 vCPUs (AMD EPYC, Intel Xeon).", "rev-vdW-DF2 force constants of an adsorbate by finite differences in the DFT code, 4 runs (131 atoms): 468 to 2,564 s each on 16 vCPUs (AMD EPYC, Intel Xeon)."]}